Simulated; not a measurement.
{"formula": "ZnCoO3", "space_group": "C2/c", "property": "electric field gradients and quadrupole couplings", "method": {"name": "r²SCAN+U (U = 2.3 eV on Co)", "program": "dft", "known_error": "In our tests on 74 crystals, none a known magnet or with a U, 83 quadrupole couplings lay typically 10% from the measured ones, but small ones can be far off, and in four salts with nearly degenerate d orbitals Fe's Mössbauer splittings were mostly 1.6 to 3 times too large."}, "notes": ["The gradients are for atoms at rest. Vzz is the tensor's principal value of largest size. A coupling is the size of eQVzz/h, for the isotope's tabulated quadrupole moment Q (Stone, IAEA, INDC(NDS)-0833, 2021). A site's number counts its element's sites in the structure's order.", "The gradients are those of the magnetic state, whose order, uneven filling of the orbitals or slight distortion can give a site a gradient or an asymmetry that the structure's symmetry forbids. Where it makes a site's atoms differ, the largest is given. An NQR line leaves out the hyperfine field of that order, which would split it.", "The remaining notes are on the crystal's structure and ground state.", "In our tests on oxides, the gap in r²SCAN with a U missed measured ones by 0.5 eV on average, and was about as often too wide as too narrow.", "r²SCAN+U can choose the wrong magnetic order, or give one to a crystal that really has none."], "caution": "Some of these results are doubtful; see the notes after them.", "values": {"sites": {"Zn": {"Vzz_1e21_V_per_m2": 3.13, "asymmetry": 0.31, "isotope": "67Zn", "quadrupole_coupling_size_MHz": 9.23, "highest_NQR_line_MHz": 2.72}, "Co1": {"Vzz_1e21_V_per_m2": -10.5, "asymmetry": 0.08, "Vzz_axis": "towards a neighbouring O", "isotope": "59Co", "quadrupole_coupling_size_MHz": 107, "highest_NQR_line_MHz": 22.8}, "Co2": {"Vzz_1e21_V_per_m2": 10.6, "asymmetry": 0.9, "Vzz_axis": "along a", "isotope": "59Co", "quadrupole_coupling_size_MHz": 108, "highest_NQR_line_MHz": 21.1}, "O1": {"Vzz_1e21_V_per_m2": 1.56, "asymmetry": 0.59, "isotope": "17O", "quadrupole_coupling_size_MHz": 0.966, "highest_NQR_line_MHz": 0.273}, "O2": {"Vzz_1e21_V_per_m2": -8.86, "asymmetry": 0.61, "isotope": "17O", "quadrupole_coupling_size_MHz": 5.48, "highest_NQR_line_MHz": 1.55}, "O3": {"Vzz_1e21_V_per_m2": 9.73, "asymmetry": 0.42, "isotope": "17O", "quadrupole_coupling_size_MHz": 6.02, "highest_NQR_line_MHz": 1.75}}}, "structure": {"cell": {"a": 9.436, "b": 8.481, "c": 5.037, "beta": 97.37}, "sites": [["Zn", "8f", 0.1846, 0.0947, 0.3048], ["Co", "4e", 0, 0.411, 0.25], ["Co", "4e", 0, 0.7542, 0.25], ["O", "8f", 0.1018, 0.418, 0.6086], ["O", "8f", 0.1023, 0.2671, 0.0946], ["O", "8f", 0.1272, 0.1075, 0.6535]], "relaxed_in": "r²SCAN+U (U = 2.3 eV on Co)", "starting_structure": "a calculated one from the Materials Project"}, "ground_state": {"method": "r²SCAN+U", "program": "dft", "energy_above_hull_meV_per_atom": 164, "magnetic_order": "antiferromagnetic"}, "notes_on_the_results": {"notes": ["By Löwdin's projections, Co1's d orbitals hold 7.10 electrons, and dxy + dx²−y² − (dxz + dyz)/2 − dz² is −0.45, with z along the axis of Vzz; Co2's d orbitals hold 7.08 electrons, and dxy + dx²−y² − (dxz + dyz)/2 − dz² is +0.34, with z along the axis of Vzz. These counts move charge from anions to cations, so they compare only between sites with like neighbours, and to about 0.03 electron. A positive imbalance makes Vzz more positive, but uneven p orbitals, which aren't counted, often outweigh it.", "Where the asymmetry is near 1, Vzz's sign and axis say little.", "The remaining notes are on the crystal's structure and ground state.", "Another structure of this formula, one from the Materials Project in space group P-1, lies 22 meV per atom below the crystal.", "The electrons with a U may settle in several states, and this is the lowest that a search found in this cell."]}, "run_times": {"this_property": ["r²SCAN+U single point with electric field gradients (20 atoms, 192 k-points, spin-polarised): 87 s on 16 vCPUs (AMD EPYC).", "r²SCAN+U single point (20 atoms, 192 k-points, spin-polarised): 81 s on 16 vCPUs (AMD EPYC).", "Together these used 45 vCPU-minutes."]}}